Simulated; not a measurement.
{"formula": "Sc6Rh2O", "space_group": "P2_1/c", "property": "relaxed structure and formation energy", "method": {"name": "r²SCAN", "program": "dft", "known_error": "On alloys and other crystals with few anions or none in our tests, it missed measured formation enthalpies by 0.05 eV per atom and volumes by 1.5% on average. Its competing phases and elements may have used any of our builds. Put on one zero, their energies agreed within 0.13 meV per atom in nine of ten, but about one magnetic run in fifty ended in another state."}, "notes": ["A learned potential took the relaxation's first steps, and DFT finished it. No distortion of lower symmetry was looked for, except any that an order of spins or orbitals brings, so the crystal may be unstable against one.", "The hull is built from a list of measured and predicted phases of these elements, in the same method. Most of those were relaxed by a learned potential and then loosely by DFT, which in a few left the potential's cell as it was.", "In our tests the cohesive energies of 22 transition metals missed by 0.4 eV per atom on average, and a compound carries its elements' errors in proportion.", "The states at the Fermi level are averaged over about 0.1 eV.", "A label such as Sc1 counts that element's sites, in the structure's order.", "The formation energy is relative to hcp Sc (ferromagnetic in r²SCAN, unlike the real metal; the moments lower that metal by about 40 meV per Sc atom), fcc Rh and O₂ molecules.", "Our list of phases has no other structure of this formula, so none was compared."], "caution": "Some of these results are doubtful; see the notes after them.", "values": {"formation_energy_eV_per_atom": -1.181, "energy_above_hull_meV_per_atom": 33, "cohesive_energy_eV_per_atom": 5.39, "band_gap_eV": 0.0, "states_at_fermi_level_per_eV_per_atom": 0.72, "unenhanced_sommerfeld_coefficient_mJ_per_K2_per_mol_of_atoms": 1.69, "density_g_per_cm3": 4.95, "volume_Å3_per_atom": 18.32, "magnetic_order": "ferromagnetic", "kind_of_order_is_decided_in_this_method": false, "net_moment_μB_per_formula_unit": 0.89, "dimensions_of_bonding": 3, "is_polar": false, "nearest_neighbours_Å": {"Sc–O": 2.19, "Sc–Rh": 2.6}, "neighbours": {"Sc1": "1 O at 2.27 Å, 2 Rh at 2.61 and 2.79 Å and 9 Sc at 3.06 to 3.67 Å [2 more Rh at 3.47 to 3.52 Å]", "Sc2": "1 O at 2.27 Å, 3 Rh (1 at 2.84, 1 at 2.91 and 1 at 2.92 Å) and 9 Sc at 3.03 to 3.67 Å", "Sc3": "1 O at 2.19 Å, 3 Rh (1 at 2.60, 1 at 2.78 and 1 at 2.88 Å) and 8 Sc at 3.03 to 3.25 Å", "Rh": "8 Sc at 2.60 to 2.92 Å", "O": "6 Sc (2 at 2.19 and 4 at 2.27 Å) [OSc₆ octahedron]"}, "shortest_distances_of_other_pairs_Å": {"Rh–Rh": 3.16}, "lowest_mixture_of_other_formulas": [{"formula": "Sc11Rh4", "space_group": "Fm-3m", "share_of_atoms": 0.794, "formation_energy_eV_per_atom": -0.601, "structure_is_by_analogy": true}, {"formula": "Sc2O3", "space_group": "Ia-3", "share_of_atoms": 0.185, "formation_energy_eV_per_atom": -3.857, "structure_is_from": "the Materials Project"}, {"formula": "ScRh", "space_group": "Pm-3m", "share_of_atoms": 0.021, "formation_energy_eV_per_atom": -1.075, "structure_is_from": "the Materials Project"}], "energy_above_that_mixture_meV_per_atom": 33}, "structure": {"cell": {"a": 5.933, "b": 8.307, "c": 8.037, "beta": 123.65}, "sites": [["Sc", "4e", 0.1832, 0.0397, 0.3305], ["Sc", "4e", 0.215, 0.7407, 0.5654], ["Sc", "4e", 0.3432, 0.1283, 0.03], ["Rh", "4e", 0.2664, 0.078, 0.6826], ["O", "2a", 0, 0, 0]], "relaxed_in": "r²SCAN", "before_relaxation": {"source": "a calculated one from the Alexandria database", "space_group": "P2_1/c", "cell": {"a": 5.927, "b": 8.296, "c": 8.165, "beta": 123.5}, "sites": [["Sc", "4e", 0.1805, 0.0391, 0.3265], ["Sc", "4e", 0.2161, 0.7427, 0.5661], ["Sc", "4e", 0.3442, 0.1293, 0.03], ["Rh", "4e", 0.2698, 0.0778, 0.681], ["O", "2a", 0, 0, 0]]}}, "notes_on_the_results": {"notes": ["The relaxed crystal is itself among the listed phases, one from Alexandria.", "The magnetic order is undecided, since the lowest states are too close to rank with confidence. DFT often gives a metal weak moments that the real one lacks, so this one's may not be real."]}, "run_times": {"relaxation_and_ground_state": ["The learned potential PET-MAD, first guess at the structure, which DFT may not use (18 atoms): 12 s on 4 vCPUs (Intel Xeon).", "r²SCAN single point, 2 runs (18 atoms): 24 s (90 k-points, light settings) and 40 s (36 k-points, spin-polarised) on 4 vCPUs (Intel Xeon).", "r²SCAN single point, 12 runs (18 atoms): from 10 s (270 k-points) to 73 s (270 k-points, spin-polarised) on 16 vCPUs, summing to 6.5 min.", "r²SCAN relaxation, 3 runs (18 atoms): from 31 s (120 k-points, 5 steps) to 38 s (270 k-points, 4 steps) on 16 vCPUs, summing to 1.8 min.", "r²SCAN single point with band energies (18 atoms, 270 k-points, bands at 231 k-points, spin-polarised): 48 s on 16 vCPUs (AMD EPYC).", "Together these used 2.5 vCPU-hours."]}}